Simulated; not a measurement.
{"formula": "HIO3", "space_group": "P2_12_12_1", "property": "second-order optical susceptibility", "method": {"name": "r²SCAN perturbation theory to third order, for the electrons at low frequency with the ions held, on the structure from r²SCAN+rVV10", "program": "The DFT code, with our own scripts for the figures over directions", "known_error": "In our tests on 17 crystals with gaps over 1.5 eV in r²SCAN, a main entry was typically 15% from the one measured with infrared light and at worst 3 times it, in NaNO₂, and small entries were far rougher."}, "notes": ["The response has local fields but no excitons, and keeps r²SCAN's own gap, which is about 3.6 eV on its k-mesh, though a mesh can miss the band edges.", "d is half of χ⁽²⁾, in Voigt's notation with x, y and z along a, b and c. Symmetry, and Kleinman's at low frequency, gives the entries that aren't listed, and all change sign in the inverted crystal.", "A powder's d is Kurtz and Perry's root mean square over orientations, which ignores phase matching. The largest d is a size, without its sign.", "Miller's ratio is the powder's d over the cube of the mean linear susceptibility.", "The groups that contain hydrogen are held in one orientation here. In a real crystal such groups often turn or are disordered, which can average their share of the effect away.", "The values leave out spin–orbit coupling.", "The remaining notes are on the crystal's structure and ground state.", "The gap in r²SCAN+rVV10 is typically 20 to 30% too narrow, by our tests.", "With spin–orbit coupling a gap in r²SCAN+rVV10 is usually too narrow, so it needn't be nearer the real one than the gap without."], "structure": {"cell": {"a": 5.449, "b": 5.782, "c": 7.587}, "sites": [["H", "4a", 0.2411, 0.1755, 0.3678], ["I", "4a", 0.2102, 0.5916, 0.338], ["O", "4a", 0.0724, 0.9748, 0.2566], ["O", "4a", 0.1, 0.6657, 0.5538], ["O", "4a", 0.16, 0.6968, 0.9203]], "relaxed_in": "r²SCAN+rVV10", "starting_structure": "a measured one, of the deuterated compound, from the Crystallography Open Database"}, "values": {"powder_d_pm_per_V": 5.6, "largest_d_with_pump_and_harmonic_polarised_alike_pm_per_V": 7.65, "light_polarised_for_that_d": "at θ = 55° from z and φ = 45° from x", "d_pm_per_V": {"d14": 6.63}, "refractive_indices_for_light_polarised": {"along a": 1.924, "along b": 2.096, "along c": 2.038}, "miller_ratio_pm_per_V": 0.191}, "measured": ["Measured: refractive index 1.9 (α).", "Measured: refractive index 1.96 (α, single crystal, at 633 nm, along c).", "Measured: refractive index 1.95 (at 589 nm, biaxial crystal)."], "ground_state": {"method": "r²SCAN+rVV10", "program": "dft", "energy_above_hull_meV_per_atom": 0, "magnetic_order": "none"}, "notes_on_the_results": {"notes": ["The remaining notes are on the crystal's structure and ground state.", "Its volume ends 5% smaller than in the measured structure from which it began. The calculation leaves out thermal and zero-point expansion."]}, "run_times": {"this_property": ["r²SCAN DFPT Raman tensors and χ⁽²⁾ with their ground state (20 atoms, 18 k-points, 48-point k-mesh for the density and further k-points of its own for the field's response): 75 s on 16 vCPUs (AMD EPYC)."]}}